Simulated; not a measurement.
{"formula": "Fr3NpCl6", "space_group": "C2/m", "property": "refractive index and optical absorption", "method": {"name": "r²SCAN+rVV10 by independent particles, moved to HSE06's gap, without excitons, local fields, phonons or spin–orbit coupling", "program": "dft", "known_error": "We have no test on magnets, and in our tests on 54 other crystals with direct gaps over 1.2 eV, it missed the refractive index measured below the gap by 3% on average."}, "notes": ["In a magnet one shift for all transitions is crude, and those within an ion's own shell, which colour many such crystals, are missing. With Np, spin–orbit coupling could lower the edge by anything from almost nothing to about 1.2 eV, and no value from this spectrum is corrected for that. If p, d or f levels of Np form a band edge, spin–orbit coupling mixes them, which can brighten a weak or forbidden transition, though not one that parity forbids, and can shrink the spread between polarisations. r²SCAN+rVV10 misplaces the f levels of Np, so the transitions from or to them are unreliable.", "Spin–orbit coupling, which is left out, splits a partly filled f shell, and may change the gap and this spectrum markedly.", "The onsets share the error of HSE06's gap. We have no test on such magnets, and in our tests on four magnetic dioxides of actinides HSE06 missed the measured gap by 0.3 eV on average.", "The remaining notes are on the crystal's structure and ground state.", "Nearly all the compounds of Fr from which the hull is built are copies of like elements' compounds, so a missing competing phase is likelier than usual.", "A partly filled 5f shell has several states in r²SCAN, and a calculation can end in one that is up to 0.1 eV per atom above the lowest, with another gap and another ranking of the magnetic orders.", "The ground state's moments on neptunium are the spins alone, without the orbital moments that spin–orbit coupling brings. The real moments on neptunium, and their order, may be quite different, or they may vanish.", "r²SCAN puts the filled 5f levels of neptunium too high and the empty ones too low, so the real gap may be much wider than r²SCAN's, as it was by 1.5 to 2 eV in our tests of three dioxides.", "r²SCAN+rVV10 can choose the wrong magnetic order, or give one to a crystal that really has none."], "caution": "The crystal's structure or ground state is in some doubt; see the notes after the results.", "values": {"refractive_index_at_long_wavelengths": 1.64, "electronic_permittivity": 2.7, "refractive_index_at_589_nm": 1.66, "refractive_index_at_589_nm_by_polarisation": {"at 19° from a": 1.65, "along b": 1.65, "at 10° from c": 1.69}, "birefringence_at_long_wavelengths": 0.031, "birefringence_at_589_nm": 0.036, "abbe_number": 41, "onset_of_direct_absorption_at_1_per_μm_eV": 4.46, "onset_above_band_gap_eV": 1.09, "onset_of_direct_absorption_at_10_per_μm_eV": 4.71, "direct_absorption_at_589_nm_per_μm": 0, "efficiency_of_an_ideal_solar_cell_0.5_μm_thick_by_direct_absorption_percent": 0.2}, "structure": {"cell": {"a": 13.301, "b": 7.775, "c": 8.747, "beta": 119.16}, "sites": [["Fr", "2a", 0, 0, 0], ["Fr", "4i", 0.2274, 0, 0.7331], ["Np", "2d", 0, 0.5, 0.5], ["Cl", "4i", 0.2962, 0, 0.1869], ["Cl", "8j", 0.0757, 0.2546, 0.3566]], "relaxed_in": "r²SCAN+rVV10", "starting_structure": "a guess, made by putting other elements into another crystal's structure, with its cell estimated from like compounds, by learned potentials and a fit to DFT's volumes"}, "ground_state": {"method": "r²SCAN+rVV10", "program": "dft", "energy_above_hull_meV_per_atom": 20, "magnetic_order": "ferromagnetic", "kind_of_order_is_decided_in_this_method": false}, "notes_on_the_results": {"notes": ["Every transition is moved up by 1.50 eV, which makes the least direct gap 3.37 eV, as in HSE06. That is also its band gap.", "The transition across r²SCAN+rVV10's least direct gap, at Γ, is forbidden or nearly so: its Kane energy 2|p|²/m is under 0.01 eV. No transition at that point up to 3.0 eV higher has a mean Kane energy of 1 eV.", "Direct absorption that is under 1 per μm, but can still matter in a thick piece, begins at the least direct gap of 3.37 eV.", "Some polarisation reaches 1 per μm at 4.30 eV, and at 4.61 eV all of them do, a spread of 0.31 eV. The first polarisation lies at 5° from c and the last along b, 90° apart.", "Up to 10 eV, the mean ε₂, smoothed by 0.1 eV, has peaks of 1.1 at 4.8 eV, 0.41 at 6.7 eV, 3.2 at 8.3 eV and 2.6 at 9.0 eV.", "The remaining notes are on the crystal's structure and ground state.", "The magnetic order is undecided, since the lowest states are too close to rank with confidence. The spins lie 7.7 Å or more apart and hardly couple, so they would be paramagnetic at all but the lowest temperatures."]}, "run_times": {"this_property": ["HSE06 single point with band energies, 2 runs (10 atoms, 3×3×3 k-mesh, bands at 6 k-points, spin-polarised): 12 to 22 min each on 32 vCPUs (Intel Xeon).", "PBEsol+U single point, 3 runs (10 atoms, 9 k-points, spin-polarised): 20 to 71 s each on 4 vCPUs (Intel Xeon), summing to 2.1 min.", "PBEsol+U search for the lowest filling of the orbitals (10 atoms, 9 k-points, spin-polarised, light settings): 3.1 min on 4 vCPUs (Intel Xeon).", "r²SCAN+rVV10 single point with independent-particle optics, 2 runs (10 atoms, 128 k-points, spin-polarised): 2.0 min (1 k-point for the optics, 34 empty bands) and 14 min (79 empty bands, k·p interpolation between the k-points) on 16 vCPUs (Intel Xeon).", "Together these used 23 vCPU-hours."]}}